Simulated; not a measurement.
{"formula": "Tl2Hg3Te4", "space_group": "C2/c", "property": "relaxed structure and ground state", "method": {"name": "BEEF-vdW", "program": "VASP 6.6.1", "in_general": "The crystal is relaxed with density functional theory in VASP, a plane-wave PAW code, using BEEF-vdW, a nonlocal van der Waals functional that was trained on molecules, solids and surfaces, with spin. DFT starts from a learned potential's guess (PET-MAD or PET-OMat) where that lies near the starting structure, and from the starting structure too where the guess goes far. A few collinear magnetic orders are tried wherever a moment survives, and the relaxation keeps the starting symmetry unless such an order lowers it. All this is at 0 K, for perfectly ordered crystals, without zero-point energy, spin–orbit coupling or a Hubbard U. VASP gives the energies, forces and stresses, and our own optimiser moves the atoms and the cell, with the stress corrected for the finite cutoff.", "caveats": ["Spin–orbit coupling, which is left out, may narrow or close this gap. In our tests on 202 insulators with thallium, pooled over methods from PBE and r²SCAN to hybrids and G₀W₀, it took 0.15 eV off the gap in the median, and up to 1.0."]}, "structure": {"cell": {"a": 13.508, "b": 7.515, "c": 14.922, "beta": 117.37}, "sites": [["Tl", "8f", 0.1715, 0.0911, 0.0542], ["Hg", "4e", 0, 0.1393, 0.25], ["Hg", "8f", 0.0523, 0.3778, 0.6512], ["Te", "8f", 0.1007, 0.3571, 0.4331], ["Te", "8f", 0.1801, 0.0979, 0.7595]], "relaxed_in": "BEEF-vdW", "starting_structure": "a measured one from the Crystallography Open Database", "before_relaxation": {"space_group": "C2/c", "cell": {"a": 12.648, "b": 7.357, "c": 13.701, "beta": 117.48}, "sites": [["Tl", "8f", 0.1516, 0.0912, 0.0383], ["Hg", "4e", 0, 0.1381, 0.25], ["Hg", "8f", 0.0692, 0.3858, 0.6519], ["Te", "8f", 0.1053, 0.3702, 0.4337], ["Te", "8f", 0.185, 0.0987, 0.7702]]}}, "values": {"volume_Å3_per_atom": 37.37, "density_g_per_cm3": 7.51, "formation_energy_eV_per_atom": -0.138, "band_gap_eV": 0.9, "least_direct_gap_eV": 0.9, "magnetic_order": "none"}, "measured": ["Measured at an unlisted temperature: a = 12.648 Å, b = 7.357 Å, c = 13.701 Å and β = 117.48° (Johnsen et al., Chemistry of Materials, 2011; COD 4000819). The relaxed volume is 18.9% larger. In the measured cell, the relaxed fractional coordinates put every atom within 0.25 Å of its measured place."], "notes_on_the_results": {"notes": ["Relaxed Tl₂Hg₃Te₄: space group C2/c, 18 atoms in the primitive cell, 37.37 Å³ per atom, 7.51 g/cm³", "Neighbours: Tl has 4 Te at 3.33 to 3.73 Å [TlTe₄, all to one side, with angles of 66 to 157°; 1 more Te at 4.26 Å]. Hg1 has 4 Te (2 at 2.93 and 2 at 2.97 Å) [HgTe₄ tetrahedron, angles 106 to 114°]. Hg2 has 2 Te at 2.73 Å (167° apart) [2 more Te at 3.61 to 3.63 Å]. Te1 has 2 Hg at 2.73 and 2.93 Å (93° apart) and 2 Tl at 3.47 and 3.73 Å. Te2 has 2 Hg at 2.73 and 2.97 Å (99° apart) and 2 Tl at 3.33 and 3.48 Å. The shortest Hg–Hg distance is 3.81 Å, Tl–Hg 3.83 Å and Tl–Tl 4.00 Å.", "DFT ends in this structure both from the starting structure and from a learned potential's guess.", "Formation energy: −0.138 eV per atom, from hcp Tl (space group P6_3/mmc), fcc Hg (space group Fm-3m, not its usual form; BEEF-vdW hardly binds mercury, so this is a much expanded insulator, and not the metal) and trigonal Te (space group P3_121).", "Magnetism: no moments survive from a start with parallel spins.", "Band gap (BEEF-vdW): 0.90 eV, direct, at Γ. Spin–orbit coupling, which is left out, may narrow or close this gap. In our tests on 202 insulators with thallium, pooled over methods from PBE and r²SCAN to hybrids and G₀W₀, it took 0.15 eV off the gap in the median, and up to 1.0."]}, "run_times": {"this_calculation": ["VASP, BEEF-vdW single point, 4 runs (18 atoms): from 3.3 min (15 k-points, spin-polarised, light settings) to 6.4 min (32 k-points) on 32 vCPUs (AMD EPYC), summing to 20 min.", "The learned potential PET-OMat, finite-difference Hessian to precondition DFT's relaxation, 4 runs (18 atoms): 10 to 13 s each on 4 vCPUs (AMD EPYC), summing to 48 s.", "VASP, BEEF-vdW relaxation, 4 runs (18 atoms): from 8.9 min (15 k-points, 3 steps) to 14 min (32 k-points, 3 steps) on 32 vCPUs (AMD EPYC), summing to 50 min.", "VASP, BEEF-vdW single point with band energies (18 atoms, 32 k-points, bands at 83 k-points): 11 min on 32 vCPUs (AMD EPYC).", "Together these used 43 vCPU-hours."]}}